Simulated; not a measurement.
{"formula": "SrAl2Se2S2", "space_group": "Cccm", "property": "effective masses", "method": {"name": "r²SCAN+rVV10 without spin–orbit coupling or phonons, as the bare bands' conductivity masses, averaged over each edge's carriers at 300 K", "program": "The DFT code and BoltzTraP2 26.3.1", "known_error": "In our tests against HSE06 with spin–orbit coupling, r²SCAN's mean masses were 8% off for the electrons of 12 semiconductors and 13% off for the holes of nine, which were mostly too light."}, "notes": ["A carrier's mass is the harmonic mean over directions.", "The distance to the next band is the least at one k-point, among the states within 0.1 eV of the edge.", "Coordinates of k are in the reciprocal axes of the conventional cell.", "The remaining notes are on the crystal's structure and ground state.", "The gap in r²SCAN+rVV10 is typically 20 to 30% too narrow, by our tests."], "values": {"electron_mass_mₑ": 0.64, "electron_masses_by_direction_mₑ": {"along b": 0.46, "along a": 0.51, "along c": 1.6}, "electron_density_of_states_mass_mₑ": 0.99, "effective_density_of_conduction_states_at_300_K_per_cm3": 2.5e+19, "conduction_bottom_at": "Γ", "distance_to_the_next_conduction_band_eV": 0.09, "hole_mass_mₑ": 0.87, "hole_masses_by_direction_mₑ": {"along c": 0.39, "along a": 1.5, "along b": 4.7}, "hole_density_of_states_mass_mₑ": 1.9, "effective_density_of_valence_states_at_300_K_per_cm3": 6.5e+19, "valence_top_at": "near k = (0, 0.47, 0)", "distance_to_the_next_valence_band_eV": 0.14}, "structure": {"cell": {"a": 6.079, "b": 10.658, "c": 10.779}, "sites": [["Sr", "4a", 0, 0, 0.25], ["Al", "8l", 0.0076, 0.2616, 0], ["Se", "8k", 0.25, 0.25, 0.3322], ["S", "8l", 0.231, 0.0893, 0]], "relaxed_in": "r²SCAN+rVV10", "starting_structure": "a calculated one, made by putting other elements into a structure from the Materials Project or the Crystallography Open Database and relaxing it with the learned potential PET-OMat"}, "ground_state": {"method": "r²SCAN+rVV10", "program": "dft", "energy_above_hull_meV_per_atom": 11, "magnetic_order": "none"}, "run_times": {"this_property": ["r²SCAN+rVV10 single point with band energies, 6 runs (14 atoms, 32 k-points): from 8 s (bands at 40 k-points) to 19 s (bands at 253 k-points) on 16 vCPUs (AMD EPYC), summing to 86 s.", "r²SCAN+rVV10 single point with band energies (14 atoms, 32 k-points, bands at 2 k-points): 10 s on 4 vCPUs (AMD EPYC).", "BoltzTraP2, band interpolation and Boltzmann transport (14 atoms, 6 bands, 715 irreducible k-points): 17 s on 4 vCPUs (AMD EPYC).", "Together these used 25 vCPU-minutes."]}}